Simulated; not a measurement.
{"formula": "KAs4O6Cl", "space_group": "P6/mmm", "property": "refractive index and optical absorption", "method": {"name": "r²SCAN+rVV10 by independent particles, moved to HSE06's gap, without excitons, local fields, phonons or spin–orbit coupling", "program": "dft", "known_error": "In our tests on 54 crystals with direct gaps over 1.2 eV, it missed the refractive index measured below the gap by 3% on average, while Abbe numbers were about a quarter too high, and absorption near the edge was often only half the measured."}, "notes": ["Local fields would lower the index and the absorption most for light polarised perpendicular to its layers. In our tests on four layered semiconductors, that index less the one within the layers was 0.2 to 0.6 too high, so a large birefringence may be half the real one, and a small one many times too small or of the wrong sign.", "The remaining notes are on the crystal's structure and ground state.", "The gap in r²SCAN+rVV10 is typically 20 to 30% too narrow, by our tests."], "values": {"refractive_index_at_long_wavelengths": 1.89, "electronic_permittivity": 3.58, "refractive_index_at_589_nm": 1.94, "refractive_index_at_589_nm_by_polarisation": {"across c": 1.99, "along c": 1.83}, "birefringence_at_long_wavelengths": 0.137, "birefringence_at_589_nm": 0.153, "abbe_number": 28, "onset_of_direct_absorption_at_1_per_μm_eV": 4.95, "onset_above_band_gap_eV": 0.28, "onset_of_direct_absorption_at_10_per_μm_eV": 5.01, "direct_absorption_at_589_nm_per_μm": 0, "efficiency_of_an_ideal_solar_cell_0.5_μm_thick_by_direct_absorption_percent": 0.0}, "structure": {"cell": {"a": 5.237, "c": 8.738}, "sites": [["K", "1a", 0, 0, 0], ["As", "4h", "1/3", "2/3", 0.2933], ["O", "6i", 0.5, 0, 0.1814], ["Cl", "1b", 0, 0, 0.5]], "relaxed_in": "r²SCAN+rVV10", "starting_structure": "a measured one from the Crystallography Open Database"}, "ground_state": {"method": "r²SCAN+rVV10", "program": "dft", "energy_above_hull_meV_per_atom": 0, "magnetic_order": "none"}, "notes_on_the_results": {"notes": ["Every transition is moved up by 0.79 eV, which makes the least direct gap 4.84 eV, as in HSE06. The band gap in HSE06 is 4.67 eV, and without phonons nothing is absorbed between the two.", "The transition across r²SCAN+rVV10's least direct gap, at Γ, is allowed: its Kane energy 2|p|²/m is 1.58 eV, as a mean over polarisations (0.00 across c and 4.7 along c). That is summed over the 3 transitions within about 0.03 eV of the lowest.", "Some polarisation reaches 1 per μm at 4.86 eV, and at 4.97 eV all of them do, a spread of 0.11 eV. By axis, it is first reached at 4.97 eV across c and 4.86 eV along c.", "Up to 12 eV, the mean ε₂, smoothed, has peaks of 2.8 at 5.2 eV, 6.3 at 7.5 eV, 4.0 at 8.7 eV and 3.3 at 9.4 eV.", "The onsets share the error of HSE06's gap. In our tests on crystals other than halides to which it gave 4 to 6 eV, HSE06 missed 14 measured band gaps by 0.4 eV on average, nearly always too narrow, and 28 edges of absorption by as much, either way."]}, "run_times": {"this_property": ["HSE06 single point with band energies (12 atoms, 48 k-points, bands at 5 k-points): 13 s on 16 vCPUs (AMD EPYC).", "r²SCAN+rVV10 single point with independent-particle optics, 2 runs (12 atoms, 108 k-points): 12 s (1 k-point for the optics, 24 empty bands) and 2.1 min (42 empty bands) on 4 vCPUs (AMD EPYC).", "Together these used 13 vCPU-minutes."]}}